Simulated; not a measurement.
{"formula": "C6H8MnO4S2", "space_group": "P2_12_12", "property": "magnetic ordering temperature, exchange couplings and magnons", "method": {"name": "r²SCAN+rVV10 fit to collinear orders' energies, with a classical Monte Carlo", "program": "The DFT code and UppASD 6.0.2", "known_error": "On insulators in our tests, it came within a quarter of the measured ordering temperature for 8 of 17, and was mostly too high."}, "notes": ["These values belong to the calculated collinear order, which may well not be the real one, and another order would have others.", "The couplings are from the energies of collinear orders, with the relaxed crystal held. 13 runs were made, in cells of up to 84 atoms. The k-meshes have 12 to 24 points.", "The model leaves out anisotropy, which can hold a collinear order against a small gain.", "The Curie–Weiss temperature is much rougher than an ordering temperature, and can have the wrong sign where couplings compete.", "A coupling's neighbours are the number of such pairs that an atom of its first site has, on average.", "With the same couplings, quantum spins S would have mean-field and Curie–Weiss temperatures (S + 1)/S times as large as these classical ones.", "For Cr, Mn, Fe and Ni, r²SCAN's couplings are about 1.2 to 2.2 times too strong (judging by Alaei et al., arXiv:2504.15764). Classical spins order too low, which partly hides that in the temperature.", "The remaining notes are on the crystal's structure and ground state.", "Without a U, the gap in r²SCAN+rVV10 of a compound with moments on an open d shell can be several times too narrow.", "r²SCAN+rVV10 can choose the wrong magnetic order, or give one to a crystal that really has none."], "caution": "Some of these results are doubtful; see the notes after them.", "structure": {"cell": {"a": 5.537, "b": 9.276, "c": 8.091}, "sites": [["Mn", "2a", 0, 0, 0.0146], ["H", "4c", 0.0141, 0.2916, 0.4046], ["H", "4c", 0.162, 0.6214, 0.2539], ["H", "4c", 0.1774, 0.9315, 0.5487], ["H", "4c", 0.2422, 0.0815, 0.4236], ["C", "4c", 0.0528, 0.7171, 0.2777], ["C", "4c", 0.1338, 0.9832, 0.431], ["C", "4c", 0.16, 0.2887, 0.1579], ["O", "4c", 0.2061, 0.1866, 0.0619], ["O", "4c", 0.2205, 0.9046, 0.834], ["S", "4c", 0.2464, 0.8731, 0.2623]], "relaxed_in": "r²SCAN+rVV10", "starting_structure": "a measured one from the Crystallography Open Database"}, "values": {"neel_temperature_K": null, "mean_field_temperature_K": null, "curie_weiss_temperature_K": -14, "model_keeps_the_order": false, "magnon_bandwidth_meV": null, "mean_spins_with_what_they_induce_μB": {"Mn": 5.0}, "chief_couplings": [{"pair": "Mn–Mn", "distance_Å": 5.41, "neighbours": 4, "spins": "opposed", "J_meV": -0.91}, {"pair": "Mn–Mn", "distance_Å": 5.54, "neighbours": 2, "spins": "parallel", "J_meV": -0.01}, {"pair": "Mn–Mn", "distance_Å": 8.09, "neighbours": 2, "spins": "parallel", "J_meV": -0.02}, {"pair": "Mn–Mn", "distance_Å": 9.28, "neighbours": 2, "spins": "parallel", "J_meV": -0.01}]}, "ground_state": {"method": "r²SCAN+rVV10", "program": "dft", "energy_above_hull_meV_per_atom": 157, "magnetic_order": "antiferromagnetic"}, "notes_on_the_results": {"notes": ["They are fitted to E = −Σ J e·e over pairs of unit vectors, so a positive J favours parallel spins. There are 4 couplings, out to 9.3 Å, which take in those of longer bonds. The fit misses the energies by 0.00 meV per spin, where those energies span 3.7 meV per spin.", "All of one atom's couplings add up to: Mn +3.58 meV. In such a sum each counts as positive where it favours this order. In the model, parallel spins lie 3.6 meV per spin above this order, with the structure held.", "Cooled in UppASD, the model ends in another collinear order, 0.04 meV per spin below this order. That gain is 2.0% of the cooled state's energy. In that state the Mn–Mn pairs at 8.09 Å that are parallel in this order have a mean cosine of −1.00.", "In a classical Monte Carlo (UppASD) the cooled state orders at 7.3 K, against 14 K in mean field. Since that state isn't the collinear order that was calculated, neither of its temperatures is given as a value. In one direction its order has next to no stiffness, since its layers or chains are hardly coupled or since couplings cancel, and a lone layer or chain of such spins never quite orders. So the Monte Carlo's figure is only an estimate: the temperature at which the order spreads across the finite sample that was simulated, or across one of its layers. Whether and where the real crystal orders would depend on its anisotropy and on quantum fluctuations, which are left out.", "The remaining notes are on the crystal's structure and ground state.", "Its volume ends 5% smaller than in the measured structure from which it began. The calculation leaves out thermal and zero-point expansion."]}, "run_times": {"this_property": ["r²SCAN+rVV10 single point, 13 runs (spin-polarised): from 14 s (42 atoms, 24 k-points) to 31 s (84 atoms, 18 k-points) on 16 vCPUs (AMD EPYC), summing to 4.8 min.", "UppASD, classical Heisenberg Monte Carlo temperature scan with the model's ground state (2 spins and 10 couplings per cell, supercells of some thousands of spins): 39 s on 16 vCPUs (AMD EPYC).", "Together these used 88 vCPU-minutes."]}}